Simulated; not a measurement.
{"formula": "NaSrCd2F8", "space_group": "Pmmm", "property": "orbital make-up of the electronic states", "method": {"name": "r²SCAN, with Löwdin's projections of the states", "program": "our DFT code", "known_error": "In our tests on 61 crystals, our DFT code and VASP agreed within 0.05 eV on a centre and 1 point on a share nine times in ten, but another choice of orbitals often changes a share by 10 to 60% of itself, and typically moves a centre by 0.1 eV, or by 0.3 for an early metal's d and 0.7 for a metal's p."}, "notes": ["Our DFT code projects the states on free atoms' orbitals, made orthogonal by Löwdin's method, and our own script averages over energy, so counts and shares are approximate.", "A shell's centre is the mean energy of the middle 80% of its filled states, over all its element's atoms, and its marks are the means around their 10% and 90% points. Its count includes its share of the bonds, so a formally empty shell has one too.", "What a shell has below the lowest energy that is counted, as in the 2s bands of N, O and F, is left out, so its count can be short.", "In our tests against measurement (in arXiv:1505.05245 and arXiv:2007.11150), r²SCAN put the d states of Zn and Cd 1.6 to 3.2 eV too high.", "Energies are from the Fermi level, and states are counted down to −12 eV, or −17 for Cd 4d. A shell may have gaps between its marks, so its centre is a mean and needn't be a level. Weight in a distant band can pull a mark far out, and the centre too.", "Densities of states are of both spins, and are converged to about 5%, except beside narrow peaks and in dips. Those at the Fermi level are averaged over about 0.1 eV, so beside a steep edge they take in its tail.", "The rest of the states lies in shells that aren't named, such as most elements' outer s, or in no orbital, as between the atoms. Most metals' empty p shells aren't projected on, so their neighbours' counts and shares take in part of that weight.", "The empty d shell of Sr is projected on for the shares, and not for the counts.", "The d shell of Sr is wide enough to take in part of the neighbours' states, so its weight at the Fermi level can be too high.", "The remaining notes are on the crystal's structure and ground state.", "r²SCAN can give a metal moments that are too large, or that the real one lacks, and can choose the wrong order."], "caution": "The crystal's structure or ground state is in some doubt; see the notes after the results.", "values": {"filled_shells": {"Cd 4d": {"electrons_per_atom": 9.9, "centre_eV": -4.9, "lower_mark_eV": -5.3, "upper_mark_eV": -2.8}, "F 2p": {"electrons_per_atom": 5.7, "centre_eV": -1.45, "lower_mark_eV": -3.3, "upper_mark_eV": -0.4}}, "states_at_the_fermi_level_per_eV_per_atom": 0.58, "mean_states_per_eV_per_atom_in_ranges_from_the_fermi_level": {"−1.5 to 0 eV": 1.49, "−0.3 to 0 eV": 0.68, "0 to 0.3 eV": 0.27, "0 to 1.5 eV": 0.054}, "shares_at_the_fermi_level_percent": {"F 2p": 90, "Cd 4d": 9, "the rest": 1}, "states_at_the_fermi_level_per_eV_per_atom_of_its_element": {"Sr 4d": 0.012, "Cd 4d": 0.32, "F 2p": 0.78}}, "structure": {"cell": {"a": 3.853, "b": 5.603, "c": 7.629}, "sites": [["Na", "1a", 0, 0, 0], ["Sr", "1c", 0, 0, 0.5], ["Cd", "2t", 0.5, 0.5, 0.24], ["F", "2o", 0.5, 0.2603, 0], ["F", "2p", 0.5, 0.2692, 0.5], ["F", "4u", 0, 0.2656, 0.2428]], "relaxed_in": "r²SCAN", "starting_structure": "a calculated one from the Alexandria database"}, "ground_state": {"method": "r²SCAN", "program": "our DFT code", "energy_above_hull_meV_per_atom": 60, "magnetic_order": "ferromagnetic", "kind_of_order_is_decided_in_this_method": false}, "notes_on_the_results": {"notes": ["Within 1.5 eV of the Fermi level the density of states, per eV and atom and averaged over about 0.1 eV, is highest (2.04) at −0.90 eV. It stays above half of that from −1.43 to −0.28 eV. Within 1.5 eV of the Fermi level it is lowest (0.000) at the upper end of that range.", "The remaining notes are on the crystal's structure and ground state.", "The magnetic order is undecided, since the lowest states are too close to rank with confidence.", "The ground state's Fermi level lies about 0.3 eV below a gap of about 4.9 eV, with 1 hole between them for every 12 atoms. The crystal's carriers and moments are those of holes in its anions' p bands. A functional without exact exchange spreads such holes too far, and so can a hybrid on the same symmetric structure. A real crystal would probably trap them, on single anions or in bonds between two, and not be a magnetic metal."]}, "run_times": {"this_property": ["Our DFT code, r²SCAN single point with density of states, 2 runs (12 atoms, 315 k-points, 1,836-point k-mesh for the density of states, spin-polarised): 58 to 80 s each on 16 vCPUs (Intel Xeon).", "Of these, the runs added for the analysis of the shells (methods run: r²SCAN) used 21 vCPU-minutes.", "Of these, the runs added for the analysis of the Fermi level (methods run: r²SCAN) used 15 vCPU-minutes.", "A calculation may also rest on runs that weren't added for it."]}}